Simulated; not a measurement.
{"formula": "CdZn3Se4", "space_group": "Amm2", "property": "effective masses", "method": {"name": "r²SCAN+rVV10 without spin–orbit coupling or phonons, as the bare bands' conductivity masses, averaged over each edge's carriers at 300 K", "program": "The DFT code and BoltzTraP2 26.3.1", "known_error": "In our tests against HSE06 with spin–orbit coupling, r²SCAN's mean masses were 8% off for the electrons of 12 semiconductors and 13% off for the holes of nine, which were mostly too light."}, "notes": ["A carrier's mass is the harmonic mean over directions.", "The distance to the next band is the least at one k-point, among the states within 0.1 eV of the edge.", "The remaining notes are on the crystal's structure and ground state.", "The gap in r²SCAN+rVV10 is typically 20 to 30% too narrow, by our tests."], "caution": "The crystal's structure or ground state is in some doubt; see the notes after the results.", "structure": {"cell": {"a": 4.057, "b": 8.147, "c": 11.548}, "sites": [["Cd", "2a", 0, 0, 0], ["Zn", "2a", 0, 0, 0.4969], ["Zn", "4e", 0.5, 0.2486, 0.2477], ["Se", "2b", 0.5, 0, 0.3722], ["Se", "2b", 0.5, 0, 0.8606], ["Se", "4d", 0, 0.2381, 0.6284]], "relaxed_in": "r²SCAN+rVV10", "starting_structure": "a calculated one from the Materials Project"}, "values": {"electron_mass_mₑ": 0.13, "electron_masses_by_direction_mₑ": {"along a": 0.12, "along b": 0.13, "along c": 0.13}, "electron_density_of_states_mass_mₑ": 0.12, "effective_density_of_conduction_states_at_300_K_per_cm3": 1e+18, "conduction_bottom_at": "Γ", "distance_to_the_next_conduction_band_eV": 1.3, "hole_mass_mₑ": 0.61, "hole_masses_by_direction_mₑ": {"along a": 0.32, "along c": 0.79, "along b": 2.0}, "hole_density_of_states_mass_mₑ": 0.91, "effective_density_of_valence_states_at_300_K_per_cm3": 2.2e+19, "valence_top_at": "Γ", "distance_to_the_next_valence_band_eV": 0.0}, "ground_state": {"method": "r²SCAN+rVV10", "program": "dft", "energy_above_hull_meV_per_atom": 19, "magnetic_order": "none"}, "notes_on_the_results": {"notes": ["The remaining notes are on the crystal's structure and ground state.", "Another structure of this formula, one from the Materials Project in space group P-43m, lies 6 meV per atom below the crystal."]}, "run_times": {"this_property": ["r²SCAN+rVV10 single point with band energies (8 atoms, 54 k-points, bands at 54 k-points): 15 s on 4 vCPUs (AMD EPYC).", "r²SCAN+rVV10 single point with band energies, 5 runs (8 atoms, 54 k-points): from 9 s (bands at 320 k-points) to 22 s (bands at 252 k-points) on 16 vCPUs, summing to 67 s.", "BoltzTraP2, band interpolation and Boltzmann transport (8 atoms, 4 bands, 715 irreducible k-points): 19 s on 4 vCPUs (AMD EPYC).", "Together these used 20 vCPU-minutes."]}}